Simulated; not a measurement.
{"formula": "BiAm3Sn4O14", "space_group": "R-3m", "property": "Bader charges", "method": {"name": "r²SCAN, with Bader's analysis of the density", "program": "our DFT code", "known_error": "In our tests on over 100 crystals, our DFT code's and VASP's mean charges of an element differed by 0.01 e in the median, and by about 0.3 e at most, in perchlorates, where our DFT code's match a calculation with all the electrons."}, "notes": ["A Bader charge is not an oxidation state: in a salt it's usually smaller, and in an alloy it also counts how the atoms share the space.", "Our own script averages the atoms' charges, and gives any maximum of the density on a bond between two like atoms of a non-metal or metalloid to those atoms.", "The values leave out spin–orbit coupling.", "The remaining notes are on the crystal's structure and ground state.", "Nearly all the compounds of Am from which the hull is built are copies of like elements' compounds, so a missing competing phase is likelier than usual.", "A partly filled 5f shell has several states in r²SCAN, and a calculation can end in one that is up to 0.1 eV per atom above the lowest, with another gap and another ranking of the magnetic orders. In our tests against measurement, r²SCAN bound trivalent americium too weakly, by about 0.8 eV for each Am atom, and tetravalent by 0.4. So it can make americium divalent where it really isn't.", "The ground state's moments on americium are the spins alone, without the orbital moments that spin–orbit coupling brings. In trivalent americium, the usual kind, the orbital moment cancels the spin, so americium may really have no moment.", "r²SCAN puts the filled 5f levels of americium too high and the empty ones too low, so the real gap may be much wider than r²SCAN's, as it was by 1.5 to 2 eV in our tests of three dioxides.", "r²SCAN can choose the wrong magnetic order, or give one to a crystal that really has none."], "caution": "The crystal's structure or ground state is in some doubt; see the notes after the results.", "structure": {"cell": {"a": 7.49, "c": 18.314}, "sites": [["Bi", "3a", 0, 0, 0], ["Am", "9d", 0.5, 0, 0.5], ["Sn", "3b", 0, 0, 0.5], ["Sn", "9e", 0.5, 0, 0], ["O", "6c", 0, 0, 0.1263], ["O", "18h", 0.1379, 0.8621, 0.6943], ["O", "18h", 0.1389, 0.8611, 0.4445]], "relaxed_in": "r²SCAN", "starting_structure": "a guess, made by putting other elements into another crystal's structure, with its cell estimated from like compounds, by learned potentials and a fit to DFT's volumes"}, "values": {"mean_charges_e": {"Bi": 1.99, "Am": 2.11, "Sn": 2.57, "O": -1.33}, "mean_basin_volumes_Å3": {"Bi": 17.3, "Am": 17.5, "Sn": 10.1, "O": 13.3}}, "ground_state": {"method": "r²SCAN", "program": "our DFT code", "energy_above_hull_meV_per_atom": 6, "magnetic_order": "ferromagnetic", "kind_of_order_is_decided_in_this_method": false}, "notes_on_the_results": {"notes": ["The remaining notes are on the crystal's structure and ground state.", "The magnetic order is undecided, since the lowest states are too close to rank with confidence.", "The gap depends on the order: in r²SCAN and on the same k-points, another state, with opposed spins and no net moment, has a gap that is 0.12 eV wider."]}, "run_times": {"this_property": ["Our DFT code, r²SCAN single point with Bader charges (22 atoms, 128 k-points, spin-polarised): 46 s on 16 vCPUs (Intel Xeon)."]}}